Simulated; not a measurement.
{"formula": "Nd2Hf2O5S2", "space_group": "I4/mmm", "property": "electric field gradients and quadrupole couplings", "method": {"name": "r²SCAN", "program": "our DFT code", "known_error": "In our tests on 74 crystals, 83 quadrupole couplings of various elements lay typically 10% from the measured ones, and within 25% four times in five, though small ones can be far off."}, "notes": ["The gradients are for atoms at rest. Vzz is the tensor's principal value of largest size. A coupling is the size of eQVzz/h, for the isotope's tabulated quadrupole moment Q (Stone, IAEA, INDC(NDS)-0833, 2021). A site's number counts its element's sites in the structure's order.", "Spin–orbit coupling is left out, which can move the gradients at and beside Hf. In our tests it moved some heavy elements' by next to nothing, and Bi's in Bi₂Se₃ by over half.", "Any hyperfine field from the 4f moments of Nd is left out.", "The remaining notes are on the crystal's structure and ground state.", "Nd is calculated as trivalent, with its 4f electrons held in the core, so their moment and levels are left out. Its PAW file is pslibrary's, regenerated with an added f projector that was set by agreement with VASP.", "The gap in r²SCAN is usually too narrow, but the 4f levels that are left out, above all Pr's and Tb's, can really lie inside a wide gap, and make the real one narrower still.", "The ground state's values with spin–orbit coupling are our DFT code's without it, plus the changes that VASP finds in r²SCAN, since our DFT code can't add it with our PAW files that hold 4f electrons in the core."], "values": {"sites": {"Nd": {"Vzz_1e21_V_per_m2": null}, "Hf": {"Vzz_1e21_V_per_m2": 12.7, "asymmetry": 0.0, "isotope": "177Hf", "quadrupole_coupling_size_MHz": 1031, "highest_NQR_line_MHz": 221}, "O1": {"Vzz_1e21_V_per_m2": 0.47, "asymmetry": 0.0, "Vzz_axis": "along c (towards a neighbouring Hf)", "isotope": "17O", "quadrupole_coupling_size_MHz": 0.292, "highest_NQR_line_MHz": 0.088}, "O2": {"Vzz_1e21_V_per_m2": 0.88, "asymmetry": 0.0, "Vzz_axis": "at right angles to c", "isotope": "17O", "quadrupole_coupling_size_MHz": 0.546, "highest_NQR_line_MHz": 0.164}, "S": {"Vzz_1e21_V_per_m2": -0.114, "asymmetry": 0.0, "isotope": "33S", "quadrupole_coupling_size_MHz": 0.191, "highest_NQR_line_MHz": 0.095}}}, "structure": {"cell": {"a": 3.983, "c": 23.953}, "sites": [["Nd", "4e", 0, 0, 0.3293], ["Hf", "4e", 0, 0, 0.0809], ["O", "2a", 0, 0, 0], ["O", "8g", 0, 0.5, 0.1037], ["S", "4e", 0, 0, 0.2053]], "relaxed_in": "r²SCAN", "starting_structure": "a calculated one from the Alexandria database"}, "ground_state": {"method": "r²SCAN", "program": "our DFT code", "energy_above_hull_meV_per_atom": 0, "magnetic_order_without_4f_moments": "none"}, "notes_on_the_results": {"notes": ["In 10²¹ V/m², Vzz comes out as +2.34 (asymmetry 0.00) at Nd. That isn't given as a value, since the 4f electrons are frozen as a round shell, which leaves out their own gradient.", "By Löwdin's projections, O1's p orbital along the axis of Vzz holds 1.60 electrons, and the two across it 1.68 each on average; O2's p orbital along the axis of Vzz holds 1.65 electrons, and the two across it 1.68 each on average. These counts move charge from anions to cations, so they compare only between sites with like neighbours, and to about 0.03 electron. In our tests an imbalance of under 0.2 electron followed the gradient poorly."]}, "run_times": {"this_property": ["Our DFT code, r²SCAN single point with electric field gradients (11 atoms, 200 k-points): 18 s on 4 vCPUs (Intel Xeon).", "Our DFT code, r²SCAN single point (11 atoms, 200 k-points): 26 s on 4 vCPUs (Intel Xeon).", "Together these used 2.9 vCPU-minutes."]}}